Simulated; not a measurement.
{"formula": "Mn2Se3", "space_group": "C2/m", "property": "band gap", "method": {"name": "HSE06, without phonons or spin–orbit coupling", "program": "dft", "known_error": "In our tests HSE06 and r²SCAN disagreed on which magnets are half-metals, as on Co₂MnSi and Co₂FeSi, and we have no test of one spin's gap against measurement."}, "notes": ["HSE06 exaggerates a metal's splitting of the spins, and can make a half-metal of one that really has no such gap, or no moments.", "The calculation keeps the crystal's symmetry, so it could miss a gap that needs orbitals or charges to order, or atoms to pair.", "The remaining notes are on the crystal's structure and ground state.", "Without a U, r²SCAN can turn an insulating sulfide or selenide with moments into a metal, as r²SCAN did GaV₄S₈ in our tests, though most such metals had no gap in HSE06 either.", "r²SCAN can give a metal moments that are too large, or that the real one lacks, and can choose the wrong order.", "r²SCAN's large moments on Mn made several metals' volumes over 5% too large in our tests."], "values": {"band_gap_eV": 0.0, "gap_of_one_spin_eV": 2.0}, "structure": {"cell": {"a": 6.409, "b": 11.076, "c": 6.491, "beta": 110.16}, "sites": [["Mn", "2a", 0, 0, 0], ["Mn", "2d", 0, 0.5, 0.5], ["Mn", "4g", 0, 0.3404, 0], ["Se", "4i", 0.2589, 0, 0.7425], ["Se", "8j", 0.2502, 0.3384, 0.7721]], "relaxed_in": "r²SCAN", "starting_structure": "a calculated one from the Alexandria database"}, "ground_state": {"method": "r²SCAN", "program": "dft", "energy_above_hull_meV_per_atom": 6, "band_gap_eV": 0.0, "magnetic_order": "ferromagnetic"}, "notes_on_the_results": {"notes": ["It is a half-metal in HSE06: the minority spin has a gap of 2.00 eV, with the Fermi level about 0.6 eV above the gap's lower edge.", "In r²SCAN it is a half-metal too."]}, "run_times": {"this_property": ["HSE06 single point with band energies, 2 runs (10 atoms, 84 k-points, bands at 13 k-points, spin-polarised): 54 to 87 s each on 16 vCPUs (AMD EPYC).", "PBEsol+U single point, 2 runs (10 atoms, 18 k-points, spin-polarised): 7 to 10 s each on 4 vCPUs (Intel Xeon).", "PBEsol+U search for the lowest filling of the orbitals (10 atoms, 18 k-points, spin-polarised, light settings): 10 s on 4 vCPUs (Intel Xeon 6975P-C).", "Together these used 39 vCPU-minutes."]}}